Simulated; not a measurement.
{"formula": "Al5O3N3", "space_group": "Pmm2", "property": "electric field gradients and quadrupole couplings", "method": {"name": "r²SCAN", "program": "dft", "known_error": "In our tests on 74 crystals, 83 quadrupole couplings of various elements lay typically 10% from the measured ones, and within 25% four times in five, though small ones can be far off."}, "notes": ["The gradients are for atoms at rest. Vzz is the tensor's principal value of largest size. A coupling is the size of eQVzz/h, for the isotope's tabulated quadrupole moment Q (Stone, IAEA, INDC(NDS)-0833, 2021). A site's number counts its element's sites in the structure's order.", "The remaining notes are on the crystal's structure and ground state.", "The gap in r²SCAN is typically 20 to 30% too narrow, by our tests."], "caution": "Some of these results are doubtful; see the notes after them.", "structure": {"cell": {"a": 3.059, "b": 9.286, "c": 4.369}, "sites": [["Al", "1a", 0, 0, 0], ["Al", "2g", 0, 0.3354, 0.0098], ["Al", "2h", 0.5, 0.1653, 0.5042], ["O", "1b", 0, 0.5, 0.8452], ["O", "2h", 0.5, 0.3075, 0.2291], ["N", "1c", 0.5, 0, 0.2529], ["N", "2g", 0, 0.1696, 0.7497]], "relaxed_in": "r²SCAN", "starting_structure": "a calculated one from the Alexandria database"}, "values": {"sites": {"Al1": {"Vzz_1e21_V_per_m2": 0.4, "asymmetry": 0.81, "Vzz_axis": "along b", "isotope": "27Al", "quadrupole_coupling_size_MHz": 1.4, "highest_NQR_line_MHz": 0.382}, "Al2": {"Vzz_1e21_V_per_m2": -3.54, "asymmetry": 0.3, "Vzz_axis": "at 15° to its shortest bond (to O)", "isotope": "27Al", "quadrupole_coupling_size_MHz": 12.6, "highest_NQR_line_MHz": 3.71}, "Al3": {"Vzz_1e21_V_per_m2": 1.46, "asymmetry": 0.1, "Vzz_axis": "at 29° to its shortest bond (to O)", "isotope": "27Al", "quadrupole_coupling_size_MHz": 5.18, "highest_NQR_line_MHz": 1.55}, "O1": {"Vzz_1e21_V_per_m2": 4.02, "asymmetry": 0.88, "isotope": "17O", "quadrupole_coupling_size_MHz": 2.49, "highest_NQR_line_MHz": 0.672}, "O2": {"Vzz_1e21_V_per_m2": -6.11, "asymmetry": 0.34, "isotope": "17O", "quadrupole_coupling_size_MHz": 3.78, "highest_NQR_line_MHz": 1.11}, "N1": {"Vzz_1e21_V_per_m2": -0.69, "asymmetry": 0.92, "isotope": "14N", "quadrupole_coupling_size_MHz": 0.34, "highest_NQR_line_MHz": 0.333}, "N2": {"Vzz_1e21_V_per_m2": 0.83, "asymmetry": 0.37, "isotope": "14N", "quadrupole_coupling_size_MHz": 0.409, "highest_NQR_line_MHz": 0.345}}}, "ground_state": {"method": "r²SCAN", "program": "dft", "energy_above_hull_meV_per_atom": 117, "magnetic_order": "none"}, "notes_on_the_results": {"notes": ["By Löwdin's projections, Al1's p orbital along the axis of Vzz holds 0.44 electrons, and the two across it 0.45 each on average; Al2's p orbital along the axis of Vzz holds 0.41 electrons, and the two across it 0.38 each on average; Al3's p orbital along the axis of Vzz holds 0.40 electrons, and the two across it 0.45 each on average. These counts move charge from anions to cations, so they compare only between sites with like neighbours, and to about 0.03 electron. In our tests an imbalance of under 0.2 electron followed the gradient poorly.", "Where the asymmetry is near 1, Vzz's sign and axis say little."]}, "run_times": {"this_property": ["r²SCAN single point with electric field gradients (11 atoms, 324 k-points): 10 s on 4 vCPUs (AMD EPYC).", "r²SCAN single point (11 atoms, 324 k-points): 13 s on 4 vCPUs (AMD EPYC).", "Together these used 92 vCPU-seconds."]}}